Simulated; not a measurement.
{"formula": "Li4Y3VO8", "space_group": "C2", "property": "effective masses", "method": {"name": "r²SCAN+U without spin–orbit coupling or phonons, as the bare bands' conductivity masses, averaged over each edge's carriers at 300 K", "program": "The DFT code and BoltzTraP2 26.3.1"}, "notes": ["A carrier's mass is the harmonic mean over directions.", "The distance to the next band is the least at one k-point, among the states within 0.1 eV of the edge.", "The masses are averaged over magnetic domains.", "The moments are held in their order, which a real crystal may have lost at 300 K. Another order, even of nearly the same energy, can halve or double a heavy mass.", "Values are capped at 50 mₑ. A heavier mass is only rough, and the interpolation's noise can make it far too light.", "These masses can depend strongly on the U, and with the same U two codes differed by a quarter in one of our tests. Real carriers in such a crystal may hop as small polarons, which are left out.", "The remaining notes are on the crystal's structure and ground state.", "In our tests on oxides, the gap in r²SCAN with a U missed measured ones by 0.5 eV on average, and was about as often too wide as too narrow.", "r²SCAN+U can choose the wrong magnetic order, or give one to a crystal that really has none.", "With a U, an order of the d orbitals can distort a crystal far more than it really does."], "caution": "Some of these results are doubtful; see the notes after them.", "structure": {"cell": {"a": 9.931, "b": 6.136, "c": 6.152, "beta": 91.8}, "sites": [["Li", "2a", 0, 0, 0], ["Li", "2b", 0, 0.5148, 0.5], ["Li", "4c", 0.209, 0.2263, 0.773], ["Y", "2a", 0, 0.5126, 0], ["Y", "4c", 0.2486, 0.2454, 0.2627], ["V", "2b", 0, 0.0038, 0.5], ["O", "4c", 0.0115, 0.2428, 0.2567], ["O", "4c", 0.0197, 0.7576, 0.7342], ["O", "4c", 0.2048, 0.0206, 0.5227], ["O", "4c", 0.2262, 0.4906, 0.9928]], "relaxed_in": "r²SCAN+U (U = 1 eV on V)", "starting_structure": "a calculated one from the Materials Project"}, "values": {"electron_mass_mₑ": 40, "electron_masses_by_direction_mₑ": {"at 2° from the normal to the bc plane": 20, "along b": 50, "at 2° from c": "over 50"}, "electron_density_of_states_mass_mₑ": 17, "effective_density_of_conduction_states_at_300_K_per_cm3": 1.7e+21, "distance_to_the_next_conduction_band_of_its_spin_eV": 1.1, "hole_mass_mₑ": 26, "hole_masses_by_direction_mₑ": {"along a": 21, "along b": 24, "along c": 41}, "hole_density_of_states_mass_mₑ": 13, "effective_density_of_valence_states_at_300_K_per_cm3": 1.1e+21, "distance_to_the_next_valence_band_of_its_spin_eV": 0.02}, "ground_state": {"method": "r²SCAN+U", "program": "dft", "energy_above_hull_meV_per_atom": 64, "magnetic_order": "antiferromagnetic"}, "notes_on_the_results": {"notes": ["Electrons: 20.0 mₑ at 2° from the normal to the bc plane, 49.6 along b and 220 at 2° from c, with a harmonic mean of 40.2. Their density-of-states mass, with all bands and valleys, is 16.8 mₑ. At the edge's own wavevector, the next band of its spin lies 1.15 eV higher. Among the states within 0.1 eV of the edge, that vertical distance falls to about 1.10 eV.", "The gap of these bands, 1.65 eV, is well under HSE06's, 3.27, but HSE06 can overstate the gaps of such compounds, so either may be the nearer.", "The magnetic cell is twice as large as the crystal's primitive cell. That folds the bands, so the next band can be the same one, brought from another wavevector.", "The remaining notes are on the crystal's structure and ground state.", "The crystal's relaxation began in space group C222 with 16 atoms in the primitive cell, and didn't keep that symmetry.", "Another structure of this formula, one from the Materials Project in space group P1, lies 5 meV per atom below the crystal."], "on_the_method": {"known_error": "We have no test on magnets or on bands as narrow as its electrons' and holes', whose masses depend strongly on the functional and the U, and whose real carriers often hop as small polarons."}}, "run_times": {"this_property": ["r²SCAN+U single point with band energies, 5 runs (32 atoms, 120 k-points, spin-polarised): from 94 s (bands at 1 k-point) to 7.2 min (bands at 320 k-points) on 16 vCPUs (Intel Xeon), summing to 20 min.", "BoltzTraP2, band interpolation and Boltzmann transport (32 atoms, 6 bands, 85 irreducible k-points): 5 s on 4 vCPUs (AMD EPYC).", "Together these used 5.3 vCPU-hours."]}}